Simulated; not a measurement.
{"formula": "Ba2ZrWO6", "space_group": "I4/mmm", "property": "relaxed structure and formation energy", "method": {"name": "r²SCAN+U (U = 3 eV on W)", "program": "dft", "known_error": "On oxides and halides with a U in our tests, it missed measured formation enthalpies by 0.03 eV per atom and volumes by 1% on average. Its competing phases and elements may have used one too. Put on one zero, their energies agreed within 0.13 meV per atom in nine of ten, but about one magnetic run in fifty ended in another state."}, "notes": ["The values with spin–orbit coupling rest on a further run, with no atom moved and the spins started along c. All the others leave it out.", "The hull is built from a list of measured and predicted phases of these elements, in the same method. Most of those were relaxed by a learned potential and then loosely by DFT, which in a few left the potential's cell as it was.", "The energies of the metals with a U, and of O₂, F₂ and Cl₂, each have a shift that is fitted to measured formation enthalpies.", "A label such as O1 counts that element's sites, in the structure's order.", "Its gap is called direct or indirect in the zone of the magnetic cell, which is twice as large as the crystal's primitive cell and folds its bands.", "The formation energy isn't corrected for spin–orbit coupling.", "The gap in r²SCAN+U may be too narrow, but a U on Mo or W can also open a gap in a crystal that is really a metal.", "The magnetic orders were compared without spin–orbit coupling, which is strong on W, and can change which is lowest.", "r²SCAN+U can choose the wrong magnetic order, or give one to a crystal that really has none."], "caution": "Some of these results are doubtful; see the notes after them.", "values": {"formation_energy_eV_per_atom": -3.153, "energy_above_hull_meV_per_atom": 32, "band_gap_eV": 0.68, "gap_is_direct": false, "least_direct_gap_eV": 0.79, "density_g_per_cm3": 7.51, "volume_Å3_per_atom": 14.27, "magnetic_order": "antiferromagnetic", "kind_of_order_is_decided_in_this_method": true, "net_moment_μB_per_formula_unit": 0.0, "band_gap_with_spin_orbit_eV": 0.61, "dimensions_of_bonding": 3, "is_polar": false, "nearest_neighbours_Å": {"W–O": 2.02, "Zr–O": 2.09, "Ba–O": 2.91}, "neighbours": {"Ba": "12 O (4 at 2.91 and 8 at 2.94 Å) [BaO₁₂ cuboctahedron]", "Zr": "6 O (2 at 2.09 and 4 at 2.10 Å) [ZrO₆ octahedron]", "W": "6 O (4 at 2.02 and 2 at 2.11 Å) [WO₆ octahedron]", "O1": "1 Zr at 2.09 Å, 1 W at 2.11 Å (Zr–O–W 180°) and 4 Ba at 2.91 Å", "O2": "1 W at 2.02 Å, 1 Zr at 2.10 Å (W–O–Zr 180°) and 4 Ba at 2.94 Å"}, "shortest_distances_of_other_pairs_Å": {"Ba–Zr": 3.59, "Ba–W": 3.59}, "lowest_mixture_of_other_formulas": [{"formula": "BaZrO3", "space_group": "Pm-3m", "share_of_atoms": 0.5, "formation_energy_eV_per_atom": -3.685, "structure_is_from": "the Materials Project"}, {"formula": "Ba3W2O9", "space_group": "R-3c", "share_of_atoms": 0.467, "formation_energy_eV_per_atom": -2.877, "structure_is_from": "the Materials Project"}, {"formula": "W", "share_of_atoms": 0.033}], "energy_above_that_mixture_meV_per_atom": 32}, "structure": {"cell": {"a": 5.829, "c": 8.402}, "sites": [["Ba", "4d", 0, 0.5, 0.25], ["Zr", "2a", 0, 0, 0], ["W", "2b", 0, 0, 0.5], ["O", "4e", 0, 0, 0.249], ["O", "8h", 0.2551, 0.2551, 0]], "relaxed_in": "r²SCAN+U (U = 3 eV on W)", "before_relaxation": {"source": "a calculated one from the Alexandria database", "space_group": "I4/mmm", "cell": {"a": 5.925, "c": 8.531}, "sites": [["Ba", "4d", 0, 0.5, 0.25], ["Zr", "2a", 0, 0, 0], ["W", "2b", 0, 0, 0.5], ["O", "4e", 0, 0, 0.2478], ["O", "8h", 0.2538, 0.2538, 0]]}}, "notes_on_the_results": {"notes": ["DFT reaches this structure both by itself and after a learned potential has taken the relaxation's first steps. No distortion of lower symmetry was looked for, except any that an order of spins or orbitals brings, so the crystal may be unstable against one.", "Through its 12 O, Ba shares faces with 6 Ba, 4 Zr and 4 W, and corners with 12 Ba. Through its 6 O, Zr shares faces with 8 Ba, and corners with 6 W. Through its 6 O, W shares faces with 8 Ba, and corners with 6 Zr.", "The formation energy is relative to bcc Ba, ω-Zr (not its usual form), W's fitted energy and O₂'s fitted energy.", "No other structure of this formula was found to lie lower.", "The lowest calculated mixture of competing phases rests on the fitted energy of W, with which that metal's compounds are usually off by 0.1 eV for each of its atoms, and seldom by over 0.3. Alloys and other metal-rich compounds of W are left out in r²SCAN+U, and one of them might lower the mixture.", "Occupations of the d shells' natural orbitals, out of 1 for each spin, with U = 3 eV on W: W, majority 0.96 × 2, 0.35, 0.31, 0.25 and minority 0.32, 0.30, 0.21, 0.18 × 2.", "The electrons with a U may settle in several states, and this is the lowest that a search found in this cell."]}, "run_times": {"relaxation_and_ground_state": ["The learned potential PET-MAD, first guess at the structure, which DFT may not use (10 atoms): 14 s on 4 vCPUs (AMD EPYC).", "r²SCAN+U single point, 12 runs: from 11 s to 27 s (both of those: 10 atoms, 75 k-points, spin-polarised) on 4 vCPUs (AMD EPYC), summing to 3.5 min.", "r²SCAN+U single point, 7 runs (spin-polarised): from 11 s to 24 s (both of those: 20 atoms, 64 k-points, light settings) on 16 vCPUs (AMD EPYC), summing to 2.0 min.", "r²SCAN+U search for the lowest filling of the orbitals, 4 runs (spin-polarised, light settings): from 16 s (20 atoms, 8 k-points) to 1.9 min (10 atoms, 16 k-points) on 4 vCPUs (AMD EPYC), summing to 3.6 min.", "r²SCAN+U relaxation, 5 runs (spin-polarised): from 25 s (20 atoms, 150 k-points, 2 steps) to 56 s (10 atoms, 7×7×7 k-mesh, 10 steps) on 16 vCPUs (AMD EPYC), summing to 3.3 min.", "r²SCAN+U relaxation (10 atoms, 75 k-points, spin-polarised, 6 steps): 19 s on 4 vCPUs (AMD EPYC).", "r²SCAN+U single point with band energies, 4 runs (20 atoms, spin-polarised): from 11 s (36 k-points, bands at 13 k-points) to 46 s (150 k-points, bands at 150 k-points) on 16 vCPUs (AMD EPYC), summing to 93 s.", "r²SCAN+U+SOC single point with band energies (20 atoms, 36 k-points, bands at 13 k-points): 1.8 min on 16 vCPUs (AMD EPYC).", "Together these used 2.8 vCPU-hours."]}}